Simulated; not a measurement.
{"formula": "Ba2CaPd3O6", "space_group": "Fmmm", "property": "pair of antisites", "of": {"defect": "Ba and Ca on each other's sites", "charge": 0}, "method": {"name": "r²SCAN supercell, relaxed in a fixed cell", "program": "dft", "known_error": "It wasn't checked against measurement; in our tests larger cells changed it by up to 0.52 eV, and may change it by more where the two atoms aren't neighbours or leave their sites."}, "notes": ["Two nearby atoms of unlike elements, from among Ba, Ca and Pd, were exchanged in a supercell of 96 atoms that repeats every 11.5 Å, and all atoms were relaxed in the fixed cell.", "Only the neutral defect was calculated, though in a crystal with a gap a charged one may cost less.", "An element's sites are numbered in the order in which the structure lists them.", "The remaining notes are on the crystal's structure and ground state.", "In our tests on compounds of Rh, Ir, Pd, Pt or Au with oxygen or a halogen, the gap in r²SCAN was typically 30 to 50% narrower than HSE06's, which may itself be too wide."], "values": {"energy_to_exchange_two_nearby_atoms_eV": 2.05}, "structure": {"cell": {"a": 8.768, "b": 11.472, "c": 15.015}, "sites": [["Ba", "8f", 0.25, 0.25, 0.25], ["Ba", "8h", 0, 0.2319, 0], ["Ca", "8i", 0, 0, 0.3291], ["Pd", "8g", 0.3257, 0, 0], ["Pd", "16n", 0.1584, 0, 0.1516], ["O", "16m", 0, 0.1175, 0.1947], ["O", "32p", 0.1875, 0.1171, 0.3986]], "relaxed_in": "r²SCAN", "starting_structure": "a measured one from the Crystallography Open Database"}, "ground_state": {"method": "r²SCAN", "program": "dft", "energy_above_hull_meV_per_atom": 0, "magnetic_order": "none"}, "notes_on_the_results": {"notes": ["The cheapest pair that stays exchanged is Ba1–Ca (3.80 Å), whose exchange takes 2.05 eV.", "The mean distance to the atoms that were nearest to each site goes from 2.78 to 2.75 Å with Ca on Ba1's site (8 O, which end at 2.35 to 3.23 Å) and from 2.39 to 2.66 Å with Ba on Ca's site (6 O). Those atoms are each site's nearest before the swap, and needn't be so afterwards. The distances that shorten by 0.4 Å or more, to under 3.6 Å, are 2 Ca–O from 2.78 to 2.36 Å and 2 Ba–O from 3.40 to 2.94 Å.", "The crystal's gap in r²SCAN is 1.71 eV, and the swap leaves no level deep in it, and no free electrons or holes.", "A learned potential (PET-OMat) gave DFT its first guesses, and found no other low minimum by pushing the atoms around this pair, leaving aside any in which it goes back. Also relaxed: Ba2–Ca (4.01 Å) from a pushed guess, 0.22 eV higher; Ba2–Ca (4.01 Å) from its first guess, 0.54 eV higher; Ca–Pd1 (2.99 Å), 1.04 eV higher; Ba1–Pd2 (4.82 Å), 3.44 eV higher; Ba2–Pd2 (4.86 Å), 4.21 eV higher. Ba2–Pd1 (3.44 Å), Ba2–Pd2 (3.77 Å), Ba1–Pd2 (3.32 Å) and Ba2–Pd1 (3.90 Å) don't count, since on relaxing one of the two atoms goes back to its own site. Further pairs were relaxed only with that potential, which puts Ca–Pd2 (3.00 Å), Ba1–Pd1 (4.77 Å) and Ba2–Pd1 (6.48 Å) higher, though it can misrank them."]}, "run_times": {"this_property": ["The learned potential PET-OMat, relaxations of a supercell with an antisite pair, 2 runs (96 atoms): 71 s (9 defect positions) and 92 s (3 defect positions) on 16 vCPUs (AMD EPYC).", "r²SCAN relaxation in a fixed cell, 13 runs (96 atoms, 4 k-points): from 23 s (5 steps) to 3.8 min (21 steps) on 16 vCPUs, summing to 19 min.", "r²SCAN single point, 21 runs (96 atoms): from 26 s (4 k-points, spin-polarised) to 3.6 min (16 k-points) on 16 vCPUs, summing to 27 min.", "r²SCAN single point, 2 runs (24 atoms): 13 s (16 k-points) and 24 s (64 k-points) on 4 vCPUs (Intel Xeon).", "Together these used 13 vCPU-hours.", "Its runs, timed or not, include those on the perfect crystal."]}}